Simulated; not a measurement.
{"formula": "Nb2C", "space_group": "Pnma", "property": "relaxed structure and ground state", "method": {"name": "PBEsol", "program": "VASP 6.6.1", "in_general": "The crystal is relaxed with density functional theory in VASP, a plane-wave PAW code, using PBEsol, a GGA functional, with spin. DFT starts from a learned potential's guess (PET-MAD or PET-OMat) where that lies near the starting structure, and from the starting structure too where the guess goes far. A few collinear magnetic orders are tried wherever a moment survives, and the relaxation keeps the starting symmetry unless such an order lowers it. All this is at 0 K, for perfectly ordered crystals, without zero-point energy, spin–orbit coupling, a Hubbard U or long-range dispersion forces. VASP gives the energies, forces and stresses, and our own optimiser moves the atoms and the cell, with the stress corrected for the finite cutoff.", "caveats": ["This is the form with its C ordered in Pnma. Other orderings have been reported."]}, "structure": {"cell": {"a": 10.875, "b": 3.073, "c": 4.948}, "sites": [["Nb", "4c", 0.0452, 0.25, 0.2458], ["Nb", "4c", 0.2038, 0.25, 0.7356], ["C", "4c", 0.3752, 0.25, 0.4911]], "relaxed_in": "PBEsol", "starting_structure": "a calculated one from the Materials Project", "before_relaxation": {"space_group": "Pnma", "cell": {"a": 11.036, "b": 3.106, "c": 4.992}, "sites": [["Nb", "4c", 0.0463, 0.25, 0.2464], ["Nb", "4c", 0.203, 0.25, 0.7335], ["C", "4c", 0.3755, 0.25, 0.4896]]}}, "values": {"volume_Å3_per_atom": 13.78, "density_g_per_cm3": 7.95, "formation_energy_eV_per_atom": -0.559, "band_gap_eV": 0.0, "magnetic_order": "none"}, "notes_on_the_results": {"notes": ["Relaxed Nb₂C: space group Pnma, 12 atoms in the primitive cell, 13.78 Å³ per atom, 7.95 g/cm³", "Neighbours: Nb1 has 3 C (2 at 2.17 and 1 at 2.19 Å) and 12 Nb at 2.97 to 3.13 Å. Nb2 has 3 C (2 at 2.17 and 1 at 2.22 Å) and 12 Nb at 2.97 to 3.13 Å. C has 6 Nb (4 at 2.17, 1 at 2.19 and 1 at 2.22 Å) [CNb₆ octahedron].", "Formation energy: −0.559 eV per atom, from bcc Nb (space group Im-3m) and graphite (space group P6_3/mmc).", "Magnetism: no moments. No lower state came from starting with parallel spins.", "Band gap (PBEsol): none, as the valence and conduction bands overlap, by at least 0.60 eV. The density of states at the Fermi level, averaged over about 0.1 eV, is 0.27 per eV per atom."]}, "run_times": {"this_calculation": ["VASP, PBEsol single point, 4 runs (12 atoms): from 36 s (30 k-points, spin-polarised, light settings) to 3.6 min (288 k-points) on 16 vCPUs (Intel Xeon), summing to 7.0 min.", "The learned potential PET-OMat, finite-difference Hessian to precondition DFT's relaxation, 2 runs (12 atoms): 8 to 12 s each on 4 vCPUs (Intel Xeon).", "VASP, PBEsol relaxation, 2 runs (12 atoms): 3.6 min (112 k-points, 5 steps) and 7.8 min (288 k-points, 3 steps) on 16 vCPUs (Intel Xeon).", "VASP, PBEsol single point with band energies (12 atoms, 264 k-points, bands at 617 k-points): 13 min on 16 vCPUs (AMD EPYC).", "Together these used 8.4 vCPU-hours."]}}